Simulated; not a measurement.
{"formula": "Ir3Ga", "space_group": "Imm2", "property": "optical response and colour of a metal", "method": {"name": "r²SCAN", "program": "dft", "known_error": "In our tests on 21 metals, its reflectance near 633 nm missed the measured one by 4 percentage points in the median, but by 19 to 28 in copper, TiN and AuAl₂, and in an earlier test by 38 in VN."}, "notes": ["The spectrum is that of independent particles, without local fields or spin–orbit coupling. The free electrons' damping isn't calculated, but taken as 0.1 eV. The transitions between bands are smeared by 0.1 eV, and their lifetimes, which would smooth peaks and dips, are left out.", "A reflectance is a flat surface's at normal incidence, and the colour is that of its mirror reflection in daylight. They and ε are means over polarisations. The film is free-standing and has that mean ε, and the sunlight is AM1.5G. The sphere is far smaller than the wavelength, and a value for a range is a mean over photon energy.", "The lowest plasmon is taken as the first energy at which ε₁ rises through zero with an ε₂ under 2, or under 5 if that zero is sharp. The strongest peak of energy loss can lie far higher. Over 8 eV ε₁ often grazes zero, so the plasmon can be many eV wide, and another zero could have counted. Its energy hasn't been tested against measurement."], "structure": {"cell": {"a": 2.748, "b": 8.701, "c": 4.74}, "sites": [["Ir", "2a", 0, 0, 0], ["Ir", "4d", 0, 0.2466, 0.3381], ["Ga", "2b", 0, 0.5, 0.0022]], "relaxed_in": "r²SCAN", "starting_structure": "a calculated one from the Alexandria database"}, "values": {"unscreened_plasma_energy_of_free_electrons_eV": 5.18, "least_unscreened_plasma_energy_over_polarisations_eV": 3.19, "polarisation_of_plasmon_and_onset": "along a", "lowest_plasmon_eV": 14.33, "interband_onset_eV": null, "reflectance_percent": {"450 nm": 60, "550 nm": 59, "633 nm": 62, "650 nm": 62}, "permittivity_at_633_nm": {"ε1": 0.47, "ε2": 33}, "interband_ε2": {"0.5 eV": 47, "0.75 eV": 50, "1 eV": 40, "1.25 eV": 37, "1.5 eV": 44, "2 eV": 32, "3 eV": 23, "5 eV": 8.7}, "colour_CIELAB": {"L*": 82, "a*": 2, "b*": -1, "C*": 2}, "sunlight_absorbed_by_an_opaque_piece_percent": 36, "daylight_through_a_10_nm_film_percent": 14, "width_of_hyperbolic_range_eV": 0.0, "absorption_of_a_small_sphere_in_water_um2_per_um3": {"400 to 700 nm": 9.5, "700 to 1350 nm": 3.4}, "mean_interband_ε2_from_800_to_2500_nm": 43}, "ground_state": {"method": "r²SCAN", "program": "dft", "energy_above_hull_meV_per_atom": 71, "magnetic_order": "none"}, "notes_on_the_results": {"notes": ["The free electrons' plasma energy is 5.18 eV (6.6 along a, 3.2 along b and 5.1 along c). The plasmon is given for light polarised along a, where the crystal conducts best. That polarisation's ε₁ first rises through zero at 1.27 eV, but with an ε₂ of 37 that is too damped to count as a plasmon. The lowest zero that is sharp, or has little loss, is the plasmon at 14.33 eV.", "For light polarised along a, the ε₂ of the transitions between bands is already over 1 at 0.3 eV, the lowest energy that is looked at, so no onset is given. A clear window, in which it stays under 1 just above the plasmon, is looked for only where the plasmon lies under 5 eV.", "At 633 nm, by axis, ε is −8.3 + 30i along a, 5.2 + 32i along b and 4.5 + 35i along c. Depending on the polarisation, it reflects 65% along a, 59% along b and 61% along c, a contrast of 6 points.", "The absorption of a small sphere of it in water has no strong, clear peak between 0.5 and 5 eV, but rises to 61 μm² per μm³ by 5 eV. The sphere's plasmon needs ε₁ near −3.5 and a small ε₂.", "From 6.54 eV to 8 eV, the highest that is looked at, ε₁ is negative for one polarisation and positive for another, and that is the widest of several such stretches. But to count as hyperbolic it has to be larger in size than ε₂ in both, and no such range is 0.05 eV wide. Within that stretch it comes nearest at 7.56 eV, where ε is 1.5 + 6.9i along a, −1.6 + 6.7i along b and −0.59 + 6.5i along c.", "The remaining notes are on the crystal's structure and ground state.", "Started from a learned potential's guess instead, DFT relaxes the crystal into another form, with space group Imm2 and 14.31 Å³ per atom, which is 4 meV per atom lower."]}, "run_times": {"this_property": ["r²SCAN single point with independent-particle optics (4 atoms, 1,080 k-points, 68 bands, k·p interpolation between the k-points): 2.0 min on 4 vCPUs (Intel Xeon)."]}}